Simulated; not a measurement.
{"formula": "K4LiPa3Se8", "space_group": "R-3m", "property": "magnetic ground state among collinear orders", "method": {"name": "r²SCAN+rVV10", "program": "dft", "known_error": "On compounds of Ce, Yb and the actinides in our tests, it told rightly whether a magnet has a net moment or is an antiferromagnet in 29 of 41, and gave moments to 30 of 43 that have no magnetic order. Its competing phases and elements may have used any of our builds. Put on one zero, their energies agreed within 0.13 meV per atom in nine of ten, but about one magnetic run in fifty ended in another state."}, "notes": ["The moments are spins alone, and a site's is that within a sphere whose radius is about 0.4 of its atom's shortest bond.", "The values with spin–orbit coupling rest on a further run, with no atom moved and the spins started along c. All the others leave it out.", "The polarisation is averaged over about 0.1 eV.", "Few compounds of Pa have been made, so a missing competing phase is likelier than usual.", "A partly filled 5f shell has several states in r²SCAN, and a calculation can end in one that is up to 0.1 eV per atom above the lowest, with another gap and another ranking of the magnetic orders.", "The moments on protactinium are the spins alone, without the orbital moment, which opposes the spin and is usually as large or larger. The real moments on protactinium, and their order, may be quite different, or they may vanish.", "r²SCAN+rVV10 can give a metal moments that are too large, or that the real one lacks, and can choose the wrong order."], "caution": "Some of these results are doubtful; see the notes after them.", "values": {"magnetic_order": "ferromagnetic", "kind_of_order_is_decided_in_this_method": false, "net_moment_μB_per_formula_unit": 4.0, "magnetisation_T": 0.1, "site_moments_μB": {"Pa": 1.12}, "spin_polarisation_at_fermi_level_percent": 100, "whole_band_gap_of_the_insulating_spin_eV": 2.68, "with_spin_orbit": {"sizes_of_spin_moments_μB": {"Pa": 1.02}, "net_spin_moment_μB_per_formula_unit": 3.76}, "without_it_on_the_same_k_points": {"sizes_of_spin_moments_μB": {"Pa": 1.12}, "net_spin_moment_μB_per_formula_unit": 4.0}, "list_of_orders": [{"order": "parallel spins", "energy_meV_per_magnetic_atom": 0}, {"order": "spins opposed in none of the Pa–Pa pairs at 4.20 Å and all at 7.98 Å", "energy_meV_per_magnetic_atom": 1.7}, {"order": "spins opposed in 2/3 of the Pa–Pa pairs at 4.20 Å and 1/3 at 7.98 Å", "energy_meV_per_magnetic_atom": 28}, {"order": "spins opposed in 1/3 of the Pa–Pa pairs at 4.20 Å and 1/3 at 7.98 Å", "energy_meV_per_magnetic_atom": 50}]}, "structure": {"cell": {"a": 8.394, "c": 22.807}, "sites": [["K", "3a", 0, 0, 0], ["K", "9e", 0.5, 0, 0], ["Li", "3b", 0, 0, 0.5], ["Pa", "9d", 0.5, 0, 0.5], ["Se", "6c", 0, 0, 0.238], ["Se", "18h", 0.1643, 0.8357, 0.0973]], "relaxed_in": "r²SCAN+rVV10", "starting_structure": "a calculated one from the Alexandria database"}, "ground_state": {"method": "r²SCAN+rVV10", "program": "dft", "energy_above_hull_meV_per_atom": 34}, "notes_on_the_results": {"notes": ["By their coarse meshes of k-points, the list's energies can be several meV off.", "The magnetic order is undecided, since the lowest states are too close to rank with confidence. One of them has opposed spins and no net moment, and the values are for another.", "This is the lowest state found from six collinear starts. The list's distances and energies, per Pa, are from rougher runs with fewer k-points, on the structure relaxed from parallel spins. With the full k-points, and relaxed only where that promised a gain, the best other state lies 0.9 meV per Pa higher. The list leaves out further states, from +66 up.", "It is a half-metal, with its gap in the minority spin. r²SCAN puts the filled 5f levels of protactinium too high and the empty ones too low, which can close a gap, and then makes its magnetic order and spin polarisation unreliable."]}}